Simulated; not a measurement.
{"formula": "MoMnGaC", "space_group": "P-6m2", "property": "magnetic ground state among collinear orders", "method": {"name": "r²SCAN", "program": "dft", "known_error": "On metals of V to Ni other than oxides and halides in our tests, it told rightly whether a magnet has a net moment or is an antiferromagnet in 82 of 96, made strong magnets' net moments 14% too large on average, and gave moments to 13 of 22 that have no magnetic order. Its competing phases and elements may have used any of our builds. Put on one zero, their energies agreed within 0.13 meV per atom in nine of ten, but about one magnetic run in fifty ended in another state."}, "notes": ["The moments are spins alone, and a site's is that within a sphere whose radius is about 0.4 of its atom's shortest bond.", "Plain r²SCAN's moments in the antiferromagnetic metals that we tested were about right where the measured ones are large, but 1 to 2 μB too high where those are about 2 μB or less. Plain r²SCAN also gives moments, small or large, to many metals that have no magnetic order."], "caution": "Some of these results are doubtful; see the notes after them.", "values": {"magnetic_order": "antiferromagnetic", "kind_of_order_is_decided_in_this_method": true, "net_moment_μB_per_formula_unit": 0.0, "site_moments_μB": {"Mo": [0.09, -0.09], "Mn": [2.45, -2.45], "C": [0.13, -0.13]}, "list_of_orders": [{"order": "spins opposed in none of the Mn–Mn pairs at 2.99 Å, all at 3.99 Å and none at 8.74 Å", "energy_meV_per_magnetic_atom": -19.4}, {"order": "the ground state's order (spins opposed in none of the Mn–Mn pairs at 2.99 Å, all at 3.99 Å and all at 8.74 Å)", "energy_meV_per_magnetic_atom": -19.4}, {"order": "spins opposed in none of the Mn–Mn pairs at 2.99 Å, none at 3.99 Å and all at 8.74 Å", "energy_meV_per_magnetic_atom": -6.7}, {"order": "parallel spins", "energy_meV_per_magnetic_atom": 0}]}, "structure": {"cell": {"a": 2.981, "c": 12.835}, "sites": [["Mo", "2g", 0, 0, 0.3323], ["Mn", "2h", "1/3", "2/3", 0.1577], ["Ga", "1a", 0, 0, 0], ["Ga", "1d", "1/3", "2/3", 0.5], ["C", "2i", "2/3", "1/3", 0.2366]], "relaxed_in": "r²SCAN", "starting_structure": "a calculated one from the Open Quantum Materials Database"}, "ground_state": {"method": "r²SCAN", "program": "dft", "energy_above_hull_meV_per_atom": 65}, "notes_on_the_results": {"notes": ["By their coarse meshes of k-points, the list's energies can be several meV off.", "Spins are parallel out to 2.98 Å, and opposed in all of the Mn–Mn pairs at 4.05 Å and in all at 5.03 Å. The spins form alternating (001) layers, 4.0 to 8.8 Å apart.", "This is the lowest state found from 16 collinear starts. The list's distances and energies, per Mn, are from rougher runs with fewer k-points, on the structure relaxed from parallel spins. With the two compared states relaxed and with the full k-points, this state lies 22 meV per Mn below parallel spins. The order that is lowest in the list has no final run to set against this one, so the pattern of the opposed spins is in doubt. The list leaves out further states, from +64 up."]}}